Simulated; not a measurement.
{"formula": "KLiPuS3", "space_group": "Cmcm", "property": "band gap", "method": {"name": "HSE06, without phonons or spin–orbit coupling", "program": "dft", "known_error": "We have no test on such magnets, and in our tests on four magnetic dioxides of actinides HSE06 missed the measured gap by 0.3 eV on average."}, "notes": ["The least direct gap is taken within one spin.", "HSE06 with spin–orbit coupling isn't set up here for magnets.", "Spin–orbit coupling, which is left out, splits a partly filled f shell, and may change this gap markedly.", "Coordinates of k are in the reciprocal axes of the conventional cell.", "The remaining notes are on the crystal's structure and ground state.", "A partly filled 5f shell has several states in r²SCAN, and a calculation can end in one that is up to 0.1 eV per atom above the lowest, with another gap and another ranking of the magnetic orders.", "r²SCAN puts the filled 5f levels of plutonium too high and the empty ones too low, so the real gap may be much wider than r²SCAN's.", "r²SCAN can choose the wrong magnetic order, or give one to a crystal that really has none."], "caution": "The crystal's structure or ground state is in some doubt; see the notes after the results.", "structure": {"cell": {"a": 4.093, "b": 13.661, "c": 10.468}, "sites": [["K", "4c", 0, 0.2612, 0.25], ["Li", "4c", 0, 0.5372, 0.25], ["Pu", "4a", 0, 0, 0], ["S", "4c", 0, 0.944, 0.25], ["S", "8f", 0, 0.3778, 0.5525]], "relaxed_in": "r²SCAN", "starting_structure": "a calculated one from the Open Quantum Materials Database"}, "values": {"band_gap_eV": 1.55, "gap_type": "indirect", "valence_top_at": "Γ", "conduction_bottom_at": "zone-boundary point k = (0.5, 0.5, 0)", "least_direct_gap_eV": 1.81, "least_direct_gap_at": "zone-boundary point k = (0.5, 0.5, 0)", "band_gap_with_spin_orbit_eV": null}, "ground_state": {"method": "r²SCAN", "program": "dft", "energy_above_hull_meV_per_atom": 1, "band_gap_eV": 0.51, "band_gap_with_spin_orbit_eV": 0.68, "magnetic_order": "ferromagnetic", "kind_of_order_is_decided_in_this_method": false}, "notes_on_the_results": {"notes": ["Both edges belong to the majority spin.", "The remaining notes are on the crystal's structure and ground state.", "The ground state's moments on plutonium are the spins alone, without the orbital moments that spin–orbit coupling brings. The real moments on plutonium, and their order, may be quite different, or they may vanish.", "The magnetic order is undecided, since the lowest states are too close to rank with confidence."]}, "run_times": {"this_property": ["HSE06 single point with band energies, 3 runs (12 atoms, 24 k-points, spin-polarised): from 3.5 min to 6.3 min (both of those: bands at 4 k-points) on 16 vCPUs, summing to 14 min.", "PBEsol+U single point, 2 runs (12 atoms, 12 k-points, spin-polarised): 19 to 40 s each on 4 vCPUs (Intel Xeon).", "PBEsol+U search for the lowest filling of the orbitals (12 atoms, 12 k-points, spin-polarised, light settings): 3.8 min on 4 vCPUs (Intel Xeon).", "Together these used 4.1 vCPU-hours."]}}